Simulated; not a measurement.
{"formula": "BaEr2NiO5", "space_group": "Immm", "property": "orbital make-up of the electronic states", "method": {"name": "r²SCAN+U (U = 2.4 eV on Ni), with Löwdin's projections of the states", "program": "our DFT code", "known_error": "In our tests on eleven compounds of Cr to Ni, VASP's U, which acts on other orbitals than our DFT code's, gave the d states 1 to 9 points more of the valence edge, in one made the lowest empty state another band's, and moved the d states' centre up by up to 0.4 eV and the anion's p down by up to 0.6 in the five where those were compared, while another choice of orbitals often changes a share by 10 to 60% of itself."}, "notes": ["Our DFT code projects the states on free atoms' orbitals, made orthogonal by Löwdin's method, and our own script averages over energy, so counts and shares are approximate.", "A shell's centre is the mean energy of the middle 80% of its filled states, over all its element's atoms, and its marks are the means around their 10% and 90% points. Its count includes its share of the bonds, so a formally empty shell has one too.", "What a shell has below the lowest energy that is counted, as in the 2s bands of N, O and F, is left out, so its count can be short.", "Energies are from the valence-band top, and states are counted down to −12 eV, or −17 for Ba 5p. A shell may have gaps between its marks, so its centre is a mean and needn't be a level. Weight in a distant band can pull a mark far out, and the centre too.", "The U lowers the filled states of the shell that it acts on and raises the empty ones, so these figures depend on its size.", "The shares of the highest filled and the lowest empty state are means over any states that are degenerate with them. Those within 0.3 eV can differ, since a flatter band nearby can outweigh that state.", "The rest of the states lies in shells that aren't named, such as most elements' outer s, or in no orbital, as between the atoms. Most metals' empty p shells aren't projected on, so their neighbours' counts and shares take in part of that weight.", "The empty d shell of Ba is projected on for the shares, and not for the counts.", "The d shells of Ba and Er are wide enough to take in part of the neighbours' states, so their weight in the filled states can be too high.", "These states are calculated without spin–orbit coupling, which would split Ba 5p.", "The remaining notes are on the crystal's structure and ground state.", "Er is calculated as trivalent, with its 4f electrons held in the core, so their moment and levels are left out. Its PAW file is pslibrary's, regenerated with an added f projector that was set by agreement with VASP.", "In our tests on oxides of divalent Mn or Ni, the gap in r²SCAN with a U was mostly too narrow, by up to 1.8 eV.", "r²SCAN+U can choose the wrong magnetic order, or give one to a crystal that really has none."], "values": {"filled_shells": {"Ba 5p": {"electrons_per_atom": 5.9, "centre_eV": -11.85, "lower_mark_eV": -12.1, "upper_mark_eV": -10.9}, "Er 5d": {"electrons_per_atom": 1.3, "centre_eV": -3.2, "lower_mark_eV": -5.0, "upper_mark_eV": -1.6}, "Ni 3d": {"electrons_per_atom": 8.2, "centre_eV": -2.94, "lower_mark_eV": -5.2, "upper_mark_eV": -0.7}, "O 2p": {"electrons_per_atom": 5.1, "centre_eV": -2.56, "lower_mark_eV": -4.6, "upper_mark_eV": -1.0}}, "shares_within_0.3_eV_of_the_valence_band_top_percent": {"O 2p": 61, "Ni 3d": 33, "Er 5d": 2, "Ba 5d": 1, "the rest": 4}, "shares_within_0.3_eV_of_the_conduction_band_bottom_percent": {"Ba 5d": 61, "Er 5d": 28, "O 2p": 6, "Ni 3d": 1, "the rest": 4}, "shares_of_the_highest_filled_state_percent": {"O 2p": 65, "Ni 3d": 29, "Er 5d": 2, "Ba 5d": 1, "the rest": 4}, "shares_of_the_lowest_empty_state_percent": {"Ba 5d": 64, "Er 5d": 27, "O 2p": 5, "Ni 3d": 1, "the rest": 4}}, "structure": {"cell": {"a": 3.748, "b": 5.708, "c": 11.239}, "sites": [["Ba", "2a", 0, 0, 0], ["Er", "4j", 0.5, 0, 0.297], ["Ni", "2c", 0.5, 0.5, 0], ["O", "2d", 0.5, 0, 0.5], ["O", "8l", 0, 0.2395, 0.3491]], "relaxed_in": "r²SCAN+U (U = 2.4 eV on Ni)", "starting_structure": "a measured one from the Crystallography Open Database"}, "ground_state": {"method": "r²SCAN+U", "program": "our DFT code", "energy_above_hull_meV_per_atom": 12, "magnetic_order_without_4f_moments": "antiferromagnetic"}, "notes_on_the_results": {"notes": ["The highest energy at which Ba 5p holds most of the states is −11.36 eV, and the next band begins 4.80 eV above that."]}, "run_times": {"this_property": ["Our DFT code, r²SCAN+U single point with density of states, 2 runs (18 atoms, 100 k-points, 900-point k-mesh for the density of states, spin-polarised): 58 to 66 s each on 16 vCPUs (AMD EPYC).", "Of these, the runs added for the analysis of the shells (methods run: r²SCAN+U) used 15 vCPU-minutes.", "Of these, the runs added for the analysis of the band edges (methods run: r²SCAN+U) used 18 vCPU-minutes.", "A calculation may also rest on runs that weren't added for it."]}}